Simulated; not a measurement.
{"formula": "Ba3In2Te6", "space_group": "C2/c", "property": "spin–orbit splittings at the band edges", "method": {"name": "r²SCAN with spin–orbit coupling", "program": "dft", "known_error": "In our tests on 11 semiconductors with no atom heavier than tellurium, r²SCAN's split-off energies were typically 5% under the measured ones (in Carrier and Wei, arXiv:cond-mat/0403409), while its gaps are usually too narrow, and its spin splittings have had only one test against measurement (Sakano et al., arXiv:1205.3005)."}, "notes": ["The bands, and so the gap, were made self-consistent with spin–orbit coupling, with no atom moved.", "The crystal has an inversion, which with time reversal keeps every level twofold, so no band's spins are split.", "The remaining notes are on the crystal's structure and ground state.", "The gap in r²SCAN+rVV10 is typically 20 to 30% too narrow, by our tests.", "With spin–orbit coupling a gap in r²SCAN+rVV10 is usually too narrow, so it needn't be nearer the real one than the gap without."], "caution": "Some of these results are doubtful; see the notes after them.", "structure": {"cell": {"a": 10.348, "b": 16.103, "c": 10.199, "beta": 89.98}, "sites": [["Ba", "4e", 0, 0.0365, 0.25], ["Ba", "8f", 0.0828, 0.3586, 0.0113], ["In", "8f", 0.1813, 0.1568, 0.5737], ["Te", "8f", 0.0809, 0.1357, 0.9586], ["Te", "8f", 0.1688, 0.4647, 0.3168], ["Te", "8f", 0.2138, 0.3147, 0.6832]], "relaxed_in": "r²SCAN+rVV10", "starting_structure": "a guess, made by putting other elements into a known structure and scaling its cell"}, "values": {"r²SCAN_gap_without_the_coupling_eV": 1.72, "r²SCAN_gap_with_the_coupling_eV": 1.53, "valence_top_at": "Γ", "conduction_bottom_at": "Γ", "valence_spin_splitting_meV": 0, "valence_spin_splitting_coefficient_α_eV_Å": 0, "conduction_spin_splitting_meV": 0, "conduction_spin_splitting_coefficient_α_eV_Å": 0}, "ground_state": {"method": "r²SCAN+rVV10", "program": "dft", "energy_above_hull_meV_per_atom": 52, "magnetic_order": "none"}, "notes_on_the_results": {"notes": ["Without the coupling, the valence edge at Γ has three levels within 218 meV. With it, the second pair of levels there lies 133 meV lower than the first, and the third 422 meV lower. The closest fit to one threefold level has a split-off energy of 321 meV. That doesn't count as a value, since without the coupling another level lies only 106 meV beyond them, and may be among those pairs.", "Without the coupling, the conduction edge isn't a threefold level that lies clear of the other bands, so it gets no split-off energy.", "The remaining notes are on the crystal's structure and ground state.", "The ground state's band edges weren't searched for again with spin–orbit coupling, so its gap with that may be too wide."]}, "run_times": {"this_property": ["r²SCAN single point (22 atoms, 18 k-points): 19 s on 4 vCPUs (AMD EPYC).", "r²SCAN single point (22 atoms, 48 k-points): 11 s on 16 vCPUs (AMD EPYC).", "r²SCAN single point with band energies, 2 runs (22 atoms, 18 k-points): 13 s (bands at 5 k-points) and 30 s (bands at 43 k-points) on 16 vCPUs (AMD EPYC).", "r²SCAN+SOC single point with band energies (22 atoms, 18 k-points, with a search for the band edges over many further k-points): 38 s on 16 vCPUs (AMD EPYC).", "Together these used 26 vCPU-minutes."]}}